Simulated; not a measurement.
{"subject": "A step of wet etching: the Si–Si bond of SiH₂(NH₂)–SiH₃, attacked in water by OH⁻, with 3 further water molecules", "context": "The cluster is a free molecule that stands for one site of silicon-rich nitride, with no lattice to hold it. The etchant is met in TMAH, KOH and ammonia baths. Clusters and etchants are crossed systematically, so this needn't be a workable etch, and one step's rate isn't a film's etch rate.", "cluster_smiles": "N[SiH2:1][SiH3:2]", "etchant_smiles": "[OH-:3]", "numbered_atoms": "1 is the centre, 2 leaves it, and 3 or an atom like it attacks. Protons on N, O, S and halogens are free to move, so the names are of the starting forms.", "total_charge": -1, "method": {"search": "A learned potential (OrbMol-v2), with a correction for the solvent that we fitted to DFT, searched at random for the complexes, intermediates and saddles, with protons passing directly or by way of the other molecules. It kept only paths on which the named etchant breaks the named bond, though a water may bind the centre too, and which leave the cluster's other bonds whole. So an attack by another of the molecules, on another bond or on a capping group may be faster. Most of that search ran on a quicker network that we taught to copy the potential, which then refined the lowest. All structures are closed shells, so no path by way of radicals, or of the solid's own electrons and holes, was searched.", "structures_and_vibrations": "B3LYP-D4 in PySCF, in a C-PCM continuum of water with SMD's radii (but at least 2 Å for metals), then converged the lowest candidates, followed each saddle downhill to both its ends by relaxations in short steps, and gave the vibrations, by differences of its forces. Its basis is def2-SVP on H to F, and def2-TZVP on heavier atoms without the main groups' f functions, with diffuse functions on N, chalcogens and halogens. Every structure, vibration and energy here is from DFT or beyond. ", "energies": "Final energies are single points by PySCF, in the def2-TZVPD basis with density fitting, in SMD's continuum of water at 25 °C, with SMD18's radii for Br and I and at least 2 Å for each metal. Elements past Kr have def2's scalar-relativistic core potentials, and there is no other relativity, no spin–orbit coupling and no counterpoise correction. The second continuum is C-PCM, with 1.2 times the van der Waals radii (1.32 Å for H, and at least 2.4 Å for metals) and no surface tensions. The values in a vacuum are on the same structures. There most ions with two or more negative charges don't bind their last electrons, which only the basis holds in. CCSD(T) is a composite estimate of its basis limit in a vacuum, with ωB97M-V's solvation energy added: Hartree–Fock in quadruple zeta, MP2's correlation extrapolated from triple and quadruple zeta (both by PySCF), and Psi4's DLPNO-CCSD(T) less its local MP2 in triple zeta, with its normal cut-offs, but for a tight one on pairs and looser ones on triples. The bases are jun-cc-pV(n+d)Z for H, B to F and Al to Cl, cc-pwCVnZ for the d block, and aug-cc-pwCVnZ less its highest diffuse shell for the heavier p block, with core potentials from Cu on. The d block's outer cores and the heavier p block's d shells are correlated, and other cores are frozen. On 14 small reactions of ours, the local approximation was 0.014 eV (0.6% of their mean size) from canonical CCSD(T) on average, and at most 0.04 eV (3%), and bound every complex a little too weakly.", "charges_and_bond_orders": "Charges, Wiberg's bond orders (both in intrinsic atomic orbitals) and frontier levels are ωB97M-V's in SMD. Atoms are numbered by their lines in that point's own structure, and angles are in degrees.", "free_energies": "A free energy adds to each method's energy the zero-point and thermal terms of a rigid rotor and harmonic oscillator, with Grimme's free-rotor entropy for soft modes, at 1 mol/L. Each state is the lowest arrangement that was found for it, with no symmetry number or entropy of conformers, so values are for one bond. Changes of conformer and of hydrogen bonds, the moves of protons away from an intermediate's centre or within the reactants' and products' complexes, and a metal's uptake of water are all taken to be fast.", "barriers_and_rates": "The barrier is the largest rise in free energy along the path, from the separate reactants, their complex, or any intermediate that is reached before that rise's top. B3LYP-D4, with estimated thermal terms, judges which minima off the path are so reached. But where such a minimum seemed deep enough to raise the barrier, and its way in lay within about 30 kJ/mol of that top, ωB97M-V at 25 °C settles it for all methods. Every method's barrier is along the path that is lowest by ωB97M-V, which needn't be its own lowest. Rates are Eyring's, with no tunnelling or recrossing. The continuum is that of pure water at 25 °C at every temperature, which is a rough stand-in for a hot or concentrated bath, and its own entropy is counted in the energy. Bringing molecules together costs a gas's entropy here, so a barrier from the separate reactants probably grows too fast with temperature, by roughly 15 kJ/mol in 100 K, and these rates give no reliable activation energy."}, "known_errors": "These calculations missed their check against measurements, in every method. On 31 measured rates of molecules in water, ωB97M-V's barriers are 13 kJ/mol (17%) off on average, which is over a hundredfold in rate. It orders 49 of 53 clearly different pairs of molecules' rates rightly, but its differences are about as far off as the measured ones are large. Against 19 etch rates of Si, Ge and their compounds, each taken as one site's barrier, it's 27 kJ/mol (30%) off, and orders only 16 of 21 clear pairs rightly, so it doesn't predict selectivities. Its 22 activation energies are 30 kJ/mol (51%) too low on average. No molecule tested an oxidation, fluoride's attack on Si, or any bond of Si or Ge but Si–O, and nothing tested HfO₂, ZrO₂, a low-k film or any III–V compound but AlN. For Si–Si and Si–H bonds, ωB97M-V's barriers are 4 kJ/mol (5%) off on average against five etch rates of silicon, in baths with no oxidant. Water's own path also runs in such a bath, so a barrier above water's doesn't mean that this etchant slows the step. In our own tests, three new searches in place of the one, with an earlier and less thorough way of following them up, moved 102 barriers by 4 kJ/mol (6%) on average, 13 of them by over 10, and by at most 26. Converging and vibrating the structures again in a triple-zeta basis on every atom moved 21 smaller cases' barriers by 1.2 kJ/mol (1.4%) on average, and by at most 4. The forces leave out the grid's response. Adding it, on a finer grid, moved 34 structures' free energies by 0.3 kJ/mol on average (0.4% of a typical barrier), and by at most 3.", "separate_reactants": {"about": "The zero of every level is the cluster alone at 1 mol/L, and the etchant together with its waters at 1 mol/L, each in the continuum.", "cluster": {"centre": "Si2", "centre's_charge": 0.8, "centre's_neighbours": [{"atoms": "Si2–Si3", "group": "SiH₃, which leaves", "length_ang": 2.358, "bond_order": 0.95, "charge": 0.33}, {"atoms": "Si2–N1", "group": "NH₂", "length_ang": 1.734, "bond_order": 0.85, "charge": -1.04, "hydrogen_bonds_accepted": 0, "angle_from_the_leaving_atom": 115}, {"atoms": "Si2–H6", "group": "H", "length_ang": 1.487, "bond_order": 0.93, "charge": -0.16, "angle_from_the_leaving_atom": 108}, {"atoms": "Si2–H7", "group": "H", "length_ang": 1.488, "bond_order": 0.93, "charge": -0.16, "angle_from_the_leaving_atom": 108}], "highest_filled_eV": -9.054, "lowest_empty_eV": 1.137}, "etchant_with_its_waters": {"molecules": "OH⁻ + 3 H₂O", "highest_filled_eV": -9.85}}, "mechanism": "associative: the centre takes a new group, and the bond breaks afterwards", "lowest_path_found": [{"point": "the reactants' complex", "molecules": "Si₂H₇N + OH⁻ + 3 H₂O", "free_energy_at_25_C_kJ_per_mol": {"ωB97M-V": 28.1, "PBE0-D3(BJ)": 26.0, "r²SCAN-D4": 25.5, "LC-ωPBE-D3(BJ)": 29.5, "CCSD(T)": 29.4, "ωB97M-V in C-PCM": 31.0}, "energy_without_thermal_terms_by_ωB97M-V_kJ_per_mol": -28.3, "centre": "Si2", "centre's_charge": 0.77, "centre's_neighbours": [{"atoms": "Si2–Si3", "group": "SiH₃, which leaves", "length_ang": 2.348, "bond_order": 0.99, "charge": 0.36}, {"atoms": "Si2–N1", "group": "NH₂", "length_ang": 1.736, "bond_order": 0.85, "charge": -1.02, "hydrogen_bonds_accepted": 1, "angle_from_the_leaving_atom": 109}, {"atoms": "Si2–H10", "group": "H", "length_ang": 1.495, "bond_order": 0.89, "charge": -0.18, "angle_from_the_leaving_atom": 108}, {"atoms": "Si2–H11", "group": "H", "length_ang": 1.487, "bond_order": 0.93, "charge": -0.16, "angle_from_the_leaving_atom": 110}]}, {"point": "saddle 1", "what": "Between the two ends of its descents, Si2–O5 forms and H16 moves from O5 to O7.", "unstable_mode_per_cm": "836i", "that_mode_mostly_changes": ["O7–H16", "O5–H16"], "free_energy_at_25_C_kJ_per_mol": {"ωB97M-V": 37.8, "PBE0-D3(BJ)": 38.1, "r²SCAN-D4": 32.4, "LC-ωPBE-D3(BJ)": 40.4, "CCSD(T)": 42.7, "ωB97M-V in C-PCM": 39.9}, "energy_without_thermal_terms_by_ωB97M-V_kJ_per_mol": -14.2, "centre": "Si2", "centre's_charge": 0.77, "centre's_neighbours": [{"atoms": "Si2–Si3", "group": "SiH₃, which leaves", "length_ang": 2.347, "bond_order": 0.98, "charge": 0.36}, {"atoms": "Si2–N1", "group": "NH₂", "length_ang": 1.745, "bond_order": 0.83, "charge": -1.0, "hydrogen_bonds_accepted": 1, "angle_from_the_leaving_atom": 115}, {"atoms": "Si2–O5", "group": "OH₂", "length_ang": 3.057, "bond_order": 0.04, "charge": -0.86, "hydrogen_bonds_accepted": 1, "angle_from_the_leaving_atom": 68}, {"atoms": "Si2–H10", "group": "H", "length_ang": 1.492, "bond_order": 0.92, "charge": -0.17, "angle_from_the_leaving_atom": 109}, {"atoms": "Si2–H11", "group": "H", "length_ang": 1.492, "bond_order": 0.9, "charge": -0.18, "angle_from_the_leaving_atom": 108}], "other_changing_bonds": [{"atoms": "O5–H16", "length_ang": 1.191, "bond_order": 0.46}, {"atoms": "O7–H16", "length_ang": 1.24, "bond_order": 0.41}]}, {"point": "intermediate 1", "what": "an adduct", "molecules": "Si₂H₈NO⁻ + 3 H₂O", "free_energy_at_25_C_kJ_per_mol": {"ωB97M-V": 15.7, "PBE0-D3(BJ)": 18.5, "r²SCAN-D4": 15.1, "LC-ωPBE-D3(BJ)": 22.1, "CCSD(T)": 18.5, "ωB97M-V in C-PCM": 13.1}, "energy_without_thermal_terms_by_ωB97M-V_kJ_per_mol": -56.4, "centre": "Si2", "centre's_charge": 0.87, "centre's_neighbours": [{"atoms": "Si2–Si3", "group": "SiH₃, which leaves", "length_ang": 2.367, "bond_order": 0.92, "charge": 0.27}, {"atoms": "Si2–N1", "group": "NH₂", "length_ang": 1.776, "bond_order": 0.74, "charge": -0.98, "hydrogen_bonds_accepted": 1, "angle_from_the_leaving_atom": 122}, {"atoms": "Si2–O5", "group": "OH", "length_ang": 1.868, "bond_order": 0.4, "charge": -0.89, "hydrogen_bonds_accepted": 2, "angle_from_the_leaving_atom": 94}, {"atoms": "Si2–H10", "group": "H", "length_ang": 1.506, "bond_order": 0.86, "charge": -0.22, "angle_from_the_leaving_atom": 114}, {"atoms": "Si2–H11", "group": "H", "length_ang": 1.578, "bond_order": 0.75, "charge": -0.31, "angle_from_the_leaving_atom": 86}]}, {"point": "saddle 2", "what": "Between the two ends of its descents, Si2–Si3 breaks.", "unstable_mode_per_cm": "74i", "that_mode_mostly_changes": ["Si2–Si3"], "free_energy_at_25_C_kJ_per_mol": {"ωB97M-V": 22.3, "PBE0-D3(BJ)": 32.8, "r²SCAN-D4": 33.4, "LC-ωPBE-D3(BJ)": 46.3, "CCSD(T)": 28.0, "ωB97M-V in C-PCM": 19.8}, "energy_without_thermal_terms_by_ωB97M-V_kJ_per_mol": -42.9, "centre": "Si2", "centre's_charge": 1.24, "centre's_neighbours": [{"atoms": "Si2–Si3", "group": "SiH₃, which leaves", "length_ang": 3.189, "bond_order": 0.25, "charge": -0.26}, {"atoms": "Si2–N1", "group": "NH₂", "length_ang": 1.741, "bond_order": 0.78, "charge": -1.01, "hydrogen_bonds_accepted": 1, "angle_from_the_leaving_atom": 87}, {"atoms": "Si2–O7", "group": "OH", "length_ang": 1.7, "bond_order": 0.65, "charge": -0.9, "hydrogen_bonds_accepted": 1, "angle_from_the_leaving_atom": 172}, {"atoms": "Si2–H10", "group": "H", "length_ang": 1.48, "bond_order": 0.87, "charge": -0.2, "angle_from_the_leaving_atom": 79}, {"atoms": "Si2–H11", "group": "H", "length_ang": 1.478, "bond_order": 0.86, "charge": -0.2, "angle_from_the_leaving_atom": 66}]}, {"point": "intermediate 2", "what": "an intermediate with the bond broken and a new group on the centre", "molecules": "SiH₅NO + SiH₃⁻ + 3 H₂O", "free_energy_at_25_C_kJ_per_mol": {"ωB97M-V": -4.5, "PBE0-D3(BJ)": 3.0, "r²SCAN-D4": -0.9, "LC-ωPBE-D3(BJ)": 18.1, "CCSD(T)": 2.5, "ωB97M-V in C-PCM": -8.3}, "energy_without_thermal_terms_by_ωB97M-V_kJ_per_mol": -68.7, "centre": "Si2", "centre's_charge": 1.31, "centre's_neighbours": [{"atoms": "Si2–Si3", "group": "SiH₃, which leaves", "length_ang": 4.227, "bond_order": 0, "charge": -0.26}, {"atoms": "Si2–N1", "group": "NH₂", "length_ang": 1.739, "bond_order": 0.78, "charge": -1.02, "hydrogen_bonds_accepted": 1, "angle_from_the_leaving_atom": 94}, {"atoms": "Si2–O4", "group": "OH", "length_ang": 1.648, "bond_order": 0.78, "charge": -0.92, "hydrogen_bonds_accepted": 1, "angle_from_the_leaving_atom": 44}, {"atoms": "Si2–H10", "group": "H", "length_ang": 1.483, "bond_order": 0.89, "charge": -0.2, "angle_from_the_leaving_atom": 79}, {"atoms": "Si2–H11", "group": "H", "length_ang": 1.484, "bond_order": 0.88, "charge": -0.2, "angle_from_the_leaving_atom": 146}], "imaginary_modes_counted_as_real_per_cm": ["30i"]}, {"point": "saddle 3", "what": "Between the two ends of its descents, H15 moves from O4 to Si3.", "unstable_mode_per_cm": "1079i", "that_mode_mostly_changes": ["O4–H15", "Si3–H15"], "free_energy_at_25_C_kJ_per_mol": {"ωB97M-V": 2.5, "PBE0-D3(BJ)": 5.5, "r²SCAN-D4": -5.0, "LC-ωPBE-D3(BJ)": 20.2, "CCSD(T)": 10.0, "ωB97M-V in C-PCM": 0.6}, "energy_without_thermal_terms_by_ωB97M-V_kJ_per_mol": -53.0, "centre": "Si2", "centre's_charge": 1.3, "centre's_neighbours": [{"atoms": "Si2–Si3", "group": "SiH₃, which leaves", "length_ang": 4.053, "bond_order": 0, "charge": -0.03}, {"atoms": "Si2–N1", "group": "NH₂", "length_ang": 1.75, "bond_order": 0.75, "charge": -1.02, "hydrogen_bonds_accepted": 1, "angle_from_the_leaving_atom": 98}, {"atoms": "Si2–O4", "group": "OH", "length_ang": 1.626, "bond_order": 0.85, "charge": -0.99, "hydrogen_bonds_accepted": 1, "angle_from_the_leaving_atom": 43}, {"atoms": "Si2–H10", "group": "H", "length_ang": 1.49, "bond_order": 0.87, "charge": -0.22, "angle_from_the_leaving_atom": 77}, {"atoms": "Si2–H11", "group": "H", "length_ang": 1.491, "bond_order": 0.87, "charge": -0.21, "angle_from_the_leaving_atom": 146}], "other_changing_bonds": [{"atoms": "Si3–H15", "length_ang": 1.858, "bond_order": 0.52}, {"atoms": "O4–H15", "length_ang": 1.22, "bond_order": 0.41}], "other_imaginary_modes_counted_as_real_per_cm": ["30i"]}, {"point": "the products' complex", "molecules": "SiH₄NO⁻ + SiH₄ + 3 H₂O", "free_energy_at_25_C_kJ_per_mol": {"ωB97M-V": -98.8, "PBE0-D3(BJ)": -78.7, "r²SCAN-D4": -92.8, "LC-ωPBE-D3(BJ)": -83.8, "CCSD(T)": -95.8, "ωB97M-V in C-PCM": -96.4}, "energy_without_thermal_terms_by_ωB97M-V_kJ_per_mol": -156.1, "centre": "Si2", "centre's_charge": 1.29, "centre's_neighbours": [{"atoms": "Si2–Si3", "group": "SiH₄, which leaves", "length_ang": 4.267, "bond_order": 0, "charge": 0.57}, {"atoms": "Si2–N1", "group": "NH₂", "length_ang": 1.757, "bond_order": 0.74, "charge": -1.02, "hydrogen_bonds_accepted": 1}, {"atoms": "Si2–O4", "group": "O", "length_ang": 1.599, "bond_order": 0.95, "charge": -1.07, "hydrogen_bonds_accepted": 2}, {"atoms": "Si2–H10", "group": "H", "length_ang": 1.498, "bond_order": 0.85, "charge": -0.24}, {"atoms": "Si2–H11", "group": "H", "length_ang": 1.5, "bond_order": 0.84, "charge": -0.25}]}], "barrier": {"at_25_C_kJ_per_mol": {"ωB97M-V": 37.8, "PBE0-D3(BJ)": 38.1, "r²SCAN-D4": 33.4, "LC-ωPBE-D3(BJ)": 46.3, "CCSD(T)": 42.7, "ωB97M-V in C-PCM": 39.9}, "range_over_the_methods_kJ_per_mol": 12.9, "that_range_as_percent_of_ωB97M-V's_barrier": 34, "by_ωB97M-V_it_runs": "from the separate reactants to saddle 1", "its_parts_by_ωB97M-V_kJ_per_mol": {"energy_in_a_vacuum": -49.5, "the_continuum": 35.3, "zero_point_energy": 1.9, "thermal_enthalpy": -1.3, "minus_T_times_entropy": 51.3}, "the_same_rise_by_the_structures'_B3LYP-D4_kJ_per_mol": 39.5}, "rates": [{"celsius": 25, "barrier_by_ωB97M-V_kJ_per_mol": 37.8, "log10_of_the_rate_per_second_with_1_mol_per_L_of_etchant": {"ωB97M-V": 6.2, "PBE0-D3(BJ)": 6.1, "r²SCAN-D4": 6.9, "LC-ωPBE-D3(BJ)": 4.7, "CCSD(T)": 5.3, "ωB97M-V in C-PCM": 5.8}, "log10_of_the_dilute_rate_constant_from_the_separate_reactants_by_ωB97M-V_L_per_mol_s": 6.2}, {"celsius": 80, "barrier_by_ωB97M-V_kJ_per_mol": 47.6, "log10_of_the_rate_per_second_with_1_mol_per_L_of_etchant": {"ωB97M-V": 5.8, "PBE0-D3(BJ)": 5.8, "r²SCAN-D4": 6.5, "LC-ωPBE-D3(BJ)": 4.6, "CCSD(T)": 5.1, "ωB97M-V in C-PCM": 5.5}}], "other_minima": [{"point": "intermediate 3", "what": "an adduct", "molecules": "Si₂H₉NO + OH⁻ + 2 H₂O", "free_energy_at_25_C_kJ_per_mol": {"ωB97M-V": 21.0, "PBE0-D3(BJ)": 22.3, "r²SCAN-D4": 18.7, "LC-ωPBE-D3(BJ)": 24.1, "CCSD(T)": 25.4, "ωB97M-V in C-PCM": 23.6}, "energy_without_thermal_terms_by_ωB97M-V_kJ_per_mol": -46.8, "centre": "Si2", "centre's_charge": 0.83, "centre's_neighbours": [{"atoms": "Si2–Si3", "group": "SiH₃, which leaves", "length_ang": 2.354, "bond_order": 0.95, "charge": 0.33}, {"atoms": "Si2–N1", "group": "NH₃", "length_ang": 2.12, "bond_order": 0.38, "charge": -0.8, "hydrogen_bonds_accepted": 0, "angle_from_the_leaving_atom": 88}, {"atoms": "Si2–O5", "group": "OH", "length_ang": 1.779, "bond_order": 0.54, "charge": -0.93, "hydrogen_bonds_accepted": 1, "angle_from_the_leaving_atom": 99}, {"atoms": "Si2–H10", "group": "H", "length_ang": 1.484, "bond_order": 0.9, "charge": -0.18, "angle_from_the_leaving_atom": 119}, {"atoms": "Si2–H11", "group": "H", "length_ang": 1.489, "bond_order": 0.89, "charge": -0.2, "angle_from_the_leaving_atom": 117}], "imaginary_modes_counted_as_real_per_cm": ["74i"]}], "net_reaction": {"about": "That bond's reaction with the neutral reagent, between separate molecules in the continuum with no explicit water, each at 1 mol/L but for water, which is pure. Against eight measured equilibria, ωB97M-V's net reactions are 28 kJ/mol (109%) too favourable for the four in which HF replaces a borate's OH, and 6 (47%) off on average for the rest.", "smiles": "N[SiH2][SiH3] + O >> N[SiH2]O + [SiH4]", "free_energy_at_25_C_kJ_per_mol": {"ωB97M-V": -116.6, "PBE0-D3(BJ)": -94.5, "r²SCAN-D4": -108.2, "LC-ωPBE-D3(BJ)": -102.4, "CCSD(T)": -110.8, "ωB97M-V in C-PCM": -120.3}, "energy_without_thermal_terms_by_ωB97M-V_kJ_per_mol": -100.7}, "other_saddles_or_held_points": {"about": "These are the structures' own B3LYP-D4 energies, with no thermal terms, above the reactants' complex. None is on the paths above.", "list": [{"between": ["the products' complex", "an intermediate with the bond broken and a new group on the centre"], "is_a_saddle": true, "energy_kJ_per_mol": -7.2, "changing_bonds_ang": ["Si–H 1.80", "O–H 1.29"]}, {"between": ["an intermediate with the bond broken and a new group on the centre", "an adduct"], "is_a_saddle": true, "energy_kJ_per_mol": 5.1, "changing_bonds_ang": ["Si–Si 2.97"]}, {"between": ["intermediate 3", "intermediate 1"], "is_a_saddle": true, "energy_kJ_per_mol": 10.8, "changing_bonds_ang": ["N–H 1.34", "O–H 1.18"]}, {"between": ["intermediate 3", "an adduct"], "is_a_saddle": true, "energy_kJ_per_mol": 21.7, "changing_bonds_ang": ["Si–O 2.26", "O–H 1.06", "O–H 1.45"]}]}, "starts_in_the_search": 8926, "series": ["Si–SiH₃, with H or NH₂ on the centre, in which what changes is the number of NH₂ groups on the centre", "SiH₂(NH₂)–SiH₃ with each etchant"], "structures_ang": {"the separate cluster": ["N -1.216 -0.726 1.292", "Si -0.247 0.574 0.681", "Si 0.958 0.098 -1.290", "H -2.019 -1.020 0.734", "H -0.733 -1.554 1.643", "H -1.149 1.726 0.414", "H 0.721 0.958 1.743", "H 0.033 -0.290 -2.392", "H 1.900 -1.036 -1.072", "H 1.752 1.271 -1.752"], "the reactants' complex": ["N -1.525 -0.761 1.314", "Si -0.313 -1.587 2.241", "Si 1.781 -1.298 1.218", "O -0.893 -0.986 -1.671", "O 0.419 1.259 -1.567", "O -0.134 2.865 -3.529", "O -0.668 1.960 0.751", "H -2.487 -0.799 1.656", "H -1.509 -0.932 0.300", "H -0.546 -3.055 2.408", "H -0.300 -1.007 3.611", "H 2.815 -2.018 2.012", "H 1.786 -1.860 -0.159", "H 2.167 0.135 1.142", "H -0.338 -0.130 -1.640", "H 0.105 2.249 -2.749", "H 1.372 1.113 -1.475", "H -0.259 3.737 -3.128", "H -0.243 -1.704 -1.672", "H -0.222 1.729 -0.123", "H -1.008 1.089 1.059"], "saddle 1": ["N 0.199 1.375 -1.112", "Si -0.426 0.010 -2.000", "Si 0.402 -2.072 -1.302", "O -2.393 1.689 1.328", "O -0.920 -0.473 0.978", "O 2.602 0.896 0.400", "O 1.143 -0.400 2.261", "H 0.241 2.250 -1.637", "H -0.258 1.549 -0.217", "H 0.008 0.253 -3.407", "H -1.916 -0.063 -2.029", "H -0.673 -2.937 -0.749", "H 0.966 -2.810 -2.474", "H 1.497 -1.964 -0.307", "H -1.850 0.847 1.232", "H 0.078 -0.451 1.629", "H -1.381 -1.294 1.196", "H 2.120 0.428 1.140", "H 1.873 1.087 -0.236", "H -2.281 1.953 2.253", "H 0.969 0.128 3.053"], "intermediate 1": ["N -1.229 0.946 -0.248", "Si -0.570 0.095 1.165", "Si -0.069 -2.217 1.100", "O -1.138 -0.779 -2.426", "O 1.119 0.612 0.557", "O 1.650 -0.484 -1.901", "O 1.562 3.209 0.021", "H -2.201 1.240 -0.169", "H -1.409 -1.655 -2.111", "H -0.314 0.746 2.499", "H -2.029 -0.332 1.586", "H 1.347 -2.672 0.920", "H -0.550 -2.880 2.354", "H -0.837 -2.877 -0.004", "H -0.676 1.704 -0.647", "H -1.234 -0.181 -1.624", "H 1.132 3.709 0.729", "H 0.738 -0.665 -2.209", "H 1.507 -0.079 -1.007", "H 1.808 0.309 1.166", "H 1.393 2.253 0.250"], "saddle 2": ["N -0.017 -0.459 -1.438", "Si -0.898 -1.226 -0.147", "Si 1.938 -1.995 1.090", "O 0.220 2.205 -0.725", "O -2.626 2.126 -0.773", "O 1.614 1.807 1.666", "O -2.453 -0.704 -0.593", "H 0.936 -0.798 -1.564", "H -0.503 -0.453 -2.337", "H -0.981 -2.704 -0.116", "H -0.659 -0.648 1.192", "H 1.328 -2.749 2.274", "H 3.273 -2.751 1.078", "H 2.455 -0.813 1.926", "H 0.186 1.255 -1.047", "H -1.664 2.316 -0.766", "H 0.707 2.694 -1.406", "H 1.850 0.861 1.660", "H 1.141 1.952 0.816", "H -2.659 1.147 -0.720", "H -3.188 -1.061 -0.072"], "intermediate 2": ["N 1.944 -1.094 0.512", "Si 2.295 0.609 0.491", "Si -1.759 1.737 0.892", "O 1.191 1.415 -0.429", "O -0.779 -1.698 0.946", "O -1.771 -1.456 -1.602", "O 0.344 -0.005 -2.744", "H 2.093 -1.598 -0.365", "H 0.179 -1.456 0.818", "H 2.267 1.044 1.909", "H 3.609 0.928 -0.119", "H -2.373 2.863 1.717", "H -2.965 1.470 -0.006", "H -2.045 0.614 1.897", "H 0.263 1.574 -0.011", "H 2.394 -1.623 1.263", "H -1.169 -0.922 1.388", "H -1.445 -1.563 -0.672", "H -2.526 -0.852 -1.527", "H -0.411 -0.515 -2.372", "H 0.663 0.528 -1.987"], "saddle 3": ["N 1.955 -1.105 0.444", "Si 2.207 0.625 0.514", "Si -1.678 1.741 0.813", "O 1.123 1.402 -0.415", "O -0.716 -1.765 0.942", "O -1.780 -1.520 -1.572", "O 0.279 0.061 -2.680", "H 2.111 -1.538 -0.470", "H 0.240 -1.510 0.790", "H 2.075 0.965 1.958", "H 3.578 1.005 0.068", "H -2.093 2.996 1.550", "H -2.862 1.546 -0.110", "H -1.993 0.696 1.871", "H 0.019 1.574 0.074", "H 2.476 -1.647 1.138", "H -1.095 -1.017 1.435", "H -1.437 -1.619 -0.647", "H -2.565 -0.958 -1.485", "H -0.451 -0.492 -2.325", "H 0.606 0.559 -1.892"], "the products' complex": ["N 0.323 -2.077 0.674", "Si -0.984 -1.102 1.329", "Si 2.096 1.428 -0.195", "O -1.292 0.199 0.451", "O -1.469 2.578 1.523", "O 0.004 -2.136 -2.154", "O -1.372 0.319 -2.133", "H 0.328 -3.051 0.986", "H 1.267 -1.707 0.794", "H -2.118 -2.077 1.398", "H -0.673 -0.707 2.742", "H 2.024 0.714 1.103", "H 3.466 1.976 -0.370", "H 1.803 0.488 -1.302", "H 1.123 2.546 -0.210", "H -0.695 3.063 1.202", "H -1.380 1.656 1.117", "H -0.464 -1.282 -2.287", "H 0.137 -2.161 -1.170", "H -0.786 1.048 -2.383", "H -1.337 0.286 -1.116"], "intermediate 3": ["N 0.173 0.753 -1.702", "Si 0.760 -0.519 -0.110", "Si 2.577 -1.191 -1.448", "O -2.057 1.971 -0.534", "O 1.128 -1.450 1.361", "O -2.560 0.954 1.726", "O -0.870 -0.712 3.171", "H -2.830 1.689 2.295", "H -0.695 1.242 -1.363", "H 0.855 0.757 0.642", "H -0.556 -1.162 -0.379", "H 2.135 -1.589 -2.817", "H 3.345 -2.337 -0.884", "H 3.543 -0.068 -1.631", "H -2.879 2.066 -1.036", "H 0.859 1.473 -1.948", "H 1.097 -2.412 1.248", "H -0.064 0.259 -2.567", "H -1.443 -0.116 2.631", "H -2.366 1.387 0.784", "H -0.151 -0.996 2.561"]}, "run_times": ["search by a learned potential (OrbMol-v2) plus a model of solvation, 2 runs (11 to 21 atoms): 298 to 1,077 s each on 16 vCPUs (AMD EPYC).", "convergence of saddles, with the descents to their ends, by B3LYP-D4 in C-PCM water, in PySCF, 8 runs (21 atoms): 252 to 438 s each on 8 vCPUs (AMD EPYC, Intel Xeon).", "relaxation of the lowest candidates by B3LYP-D4 in C-PCM water, in PySCF, 7 runs (21 atoms): 42 to 406 s each on 8 vCPUs (AMD EPYC, Intel Xeon).", "vibrations by B3LYP-D4 in C-PCM water, in PySCF, 8 runs (21 atoms): 296 to 489 s each on 16 vCPUs (AMD EPYC, Intel Xeon).", "def2-TZVPD single points in PySCF, in four functionals in SMD water, and in ωB97M-V also in C-PCM and a vacuum, 17 runs (3 to 21 atoms): 18 to 574 s each on 4 vCPUs (AMD EPYC, Intel Xeon).", "search by a learned potential (OrbMol-v2) plus a model of solvation, 4 runs (3 to 10 atoms): 10 to 176 s each on 4 vCPUs (AMD EPYC, Intel Xeon).", "relaxation of the lowest candidates by B3LYP-D4 in C-PCM water, in PySCF, 5 runs (3 to 11 atoms): 15 to 108 s each on 4 vCPUs (AMD EPYC).", "vibrations by B3LYP-D4 in C-PCM water, in PySCF, 5 runs (3 to 11 atoms): 7 to 103 s each on 4 vCPUs (AMD EPYC)."]}